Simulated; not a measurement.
{"formula": "Ba2Ti3Ta4O18", "space_group": "P2_1/c", "property": "relaxed structure and formation energy", "method": {"name": "r²SCAN", "program": "dft", "known_error": "On oxides and halides in our tests, it missed measured formation enthalpies by 0.07 eV per atom and volumes by 1% on average. Its competing phases and elements may have used any of our builds. Put on one zero, their energies agreed within 0.13 meV per atom in nine of ten, but about one magnetic run in fifty ended in another state."}, "notes": ["A learned potential took the relaxation's first steps, and DFT finished it. No distortion of lower symmetry was looked for, except any that an order of spins or orbitals brings, so the crystal may be unstable against one.", "The values with spin–orbit coupling rest on a further run, with no atom moved. All the others leave it out.", "The hull is built from a list of measured and predicted phases of these elements, in the same method. Most of those were relaxed by a learned potential and then loosely by DFT, which in a few left the potential's cell as it was.", "In our tests the cohesive energies of 22 transition metals missed by 0.4 eV per atom on average, and a compound carries its elements' errors in proportion.", "A label such as Ti1 counts that element's sites, in the structure's order.", "The formation energy is relative to bcc Ba, ω-Ti (lower in r²SCAN than its usual form), bcc Ta and O₂ molecules.", "Our list of phases has no other structure of this formula, so none was compared.", "In a wide-gap oxide of Ti, V, Nb, Ta, Mo or W, the gap in r²SCAN is typically 0 to 15% below the measured edge of absorption, by our tests."], "values": {"formation_energy_eV_per_atom": -3.296, "energy_above_hull_meV_per_atom": 1, "cohesive_energy_eV_per_atom": 7.04, "band_gap_eV": 3.4, "gap_is_direct": false, "least_direct_gap_eV": 3.48, "density_g_per_cm3": 6.93, "volume_Å3_per_atom": 12.7, "magnetic_order": "none", "formation_energy_with_spin_orbit_eV_per_atom": -3.295, "band_gap_with_spin_orbit_eV": 3.4, "least_direct_gap_with_spin_orbit_eV": 3.48, "dimensions_of_bonding": 3, "is_polar": false, "nearest_neighbours_Å": {"Ti–O": 1.82, "Ta–O": 1.88, "Ba–O": 2.84}, "neighbours": {"Ba": "12 O at 2.84 to 3.10 Å [BaO₁₂ anticuboctahedron]", "Ti1": "6 O (2 at 1.92, 2 at 1.96 and 2 at 2.01 Å) [TiO₆ octahedron, angles 84 to 96°]", "Ti2": "6 O at 1.82 to 2.20 Å [TiO₆ octahedron, uneven bonds, angles 76 to 104°]", "Ta1 and Ta2": "6 O at 1.88 to 2.14 Å [TaO₆ octahedron, uneven bonds, angles 78 to 101°]", "O1, O2 and O6": "1 Ta at 1.89 to 2.07 Å, 1 Ti at 1.82 to 1.96 Å (Ta–O–Ti 103 to 131°) and 2 Ba at 2.85 to 3.03 Å", "O3": "2 Ta at 1.88 and 2.13 Å (132° apart) and 2 Ba at 2.84 and 2.94 Å", "O4": "2 Ti at 1.92 and 2.01 Å and 1 Ta at 2.14 Å", "O5": "2 Ta at 1.89 and 1.98 Å (138° apart) and 1 Ba at 2.99 Å", "O7": "1 Ti at 1.90 Å, 1 Ta at 1.90 Å (Ti–O–Ta 138°) and 1 Ba at 3.03 Å", "O8": "2 Ti at 1.99 and 2.12 Å, 1 Ta at 2.03 Å and 1 Ba at 3.10 Å", "O9": "2 Ta at 1.94 and 2.13 Å, 1 Ti at 2.20 Å and 1 Ba at 2.99 Å"}, "shortest_distances_of_other_pairs_Å": {"Ti–Ta": 3.02, "Ti–Ti": 3.25, "Ta–Ta": 3.61, "Ba–Ta": 3.61, "Ba–Ti": 3.72}, "lowest_mixture_of_other_formulas": [{"formula": "BaTa2O6", "space_group": "Pbam", "share_of_atoms": 0.667, "formation_energy_eV_per_atom": -3.283, "structure_is_by_analogy": true}, {"formula": "TiO2", "space_group": "I4_1/amd", "share_of_atoms": 0.333, "formation_energy_eV_per_atom": -3.326, "structure_is_from": "the Materials Project"}], "energy_above_that_mixture_meV_per_atom": 1}, "structure": {"cell": {"a": 10.053, "b": 9.989, "c": 7.333, "beta": 111.37}, "sites": [["Ba", "4e", 0.2008, 0.0865, 0.6406], ["Ti", "2a", 0, 0, 0], ["Ti", "4e", 0.376, 0.0142, 0.2842], ["Ta", "4e", 0.1044, 0.7474, 0.7479], ["Ta", "4e", 0.4868, 0.7303, 0.4909], ["O", "4e", 0.0171, 0.5892, 0.2715], ["O", "4e", 0.0696, 0.1605, 0.9225], ["O", "4e", 0.0996, 0.6692, 0.9782], ["O", "4e", 0.1924, 0.5701, 0.6728], ["O", "4e", 0.2985, 0.675, 0.3432], ["O", "4e", 0.3231, 0.1709, 0.3652], ["O", "4e", 0.4052, 0.0896, 0.0635], ["O", "4e", 0.4191, 0.5847, 0.034], ["O", "4e", 0.4913, 0.6633, 0.7421]], "relaxed_in": "r²SCAN", "before_relaxation": {"source": "a guess, made by putting other elements into another crystal's structure, and relaxing or resizing it with learned potentials", "space_group": "P2_1/c", "cell": {"a": 10.061, "b": 9.983, "c": 7.34, "beta": 111.24}, "sites": [["Ba", "4e", 0.2006, 0.0853, 0.6385], ["Ti", "2a", 0, 0, 0], ["Ti", "4e", 0.3759, 0.0144, 0.2852], ["Ta", "4e", 0.1052, 0.7461, 0.7504], ["Ta", "4e", 0.4876, 0.7293, 0.4929], ["O", "4e", 0.018, 0.5902, 0.2732], ["O", "4e", 0.069, 0.16, 0.9204], ["O", "4e", 0.0999, 0.6684, 0.9803], ["O", "4e", 0.1926, 0.5699, 0.6742], ["O", "4e", 0.2991, 0.676, 0.3442], ["O", "4e", 0.322, 0.1701, 0.3663], ["O", "4e", 0.4029, 0.0902, 0.063], ["O", "4e", 0.4203, 0.5854, 0.0347], ["O", "4e", 0.4931, 0.6629, 0.7428]]}}, "notes_on_the_results": {"notes": ["Through its 12 O, Ba shares faces with 1 Ba and 3 Ta, edges with 2 Ba, 3 Ti and 2 Ta, and corners with 4 Ti and 3 Ta. Through its 6 O, Ti1 shares edges with 2 Ba and 2 Ta, and corners with 4 Ba, 2 Ti (Ti–O–Ti 132°) and 2 Ta. Through its 6 O, Ti2 shares edges with 2 Ba, 1 Ti and 2 Ta, and corners with 2 Ba, 1 Ti (Ti–O–Ti 132°) and 3 Ta. Through its 6 O, Ta1 shares faces with 2 Ba, edges with 1 Ba and 1 Ti, and corners with 1 Ba, 2 Ti and 3 Ta (Ta–O–Ta 132 to 138°). Through its 6 O, Ta2 shares a face with 1 Ba, edges with 1 Ba and 2 Ti, and corners with 2 Ba, 2 Ti and 3 Ta (Ta–O–Ta 130 to 138°).", "The TiO₂ in the mixture lies 14 meV per atom below its usual form, which is in space group P4_2/mnm (COD 9001681).", "The relaxed crystal is itself among the listed phases, one built by analogy with a form of Ba₂Ti₃Nb₄O₁₈.", "No moments survive from a start with parallel spins.", "The band gap is indirect, from a point near k = (0, 0, 0.33) to the zone-boundary point k = (0.5, 0, 0). The least direct gap lies at the zone-boundary point k = (0.5, 0, 0). Here k is in the reciprocal axes of the conventional cell."]}, "run_times": {"relaxation_and_ground_state": ["The learned potential PET-MAD, first guess at the structure, which DFT may not use (54 atoms): 16 s on 4 vCPUs (AMD EPYC).", "r²SCAN single point, 2 runs (54 atoms): 22 s (20 k-points, spin-polarised) and 28 s (60 k-points) on 16 vCPUs (AMD EPYC).", "r²SCAN single point (54 atoms, 12 k-points): 19 s on 4 vCPUs (AMD EPYC).", "r²SCAN relaxation (54 atoms, 20 k-points, 6 steps): 30 s on 16 vCPUs (AMD EPYC).", "r²SCAN single point with band energies, 3 runs (54 atoms, 20 k-points): from 12 s (bands at 9 k-points) to 40 s (bands at 51 k-points) on 16 vCPUs (AMD EPYC), summing to 77 s.", "r²SCAN+SOC single point with band energies (54 atoms, 12 k-points, bands at 13 k-points): 43 s on 16 vCPUs (AMD EPYC).", "Together these used 56 vCPU-minutes."]}}